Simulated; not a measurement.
{"formula": "C30H22N8O2", "space_group": "P-1", "property": "Bader charges", "method": {"name": "r²SCAN+rVV10, with Bader's analysis of the density", "program": "our DFT code", "known_error": "In our tests on over 100 crystals, our DFT code's and VASP's mean charges of an element differed by 0.01 e in the median, and by about 0.3 e at most, in perchlorates, where our DFT code's match a calculation with all the electrons."}, "notes": ["Sites are numbered by element in the order of the structure's list, and are given only where an element's atoms differ by 0.05 e or more.", "A Bader charge is not an oxidation state: in a salt it's usually smaller, and in an alloy it also counts how the atoms share the space.", "Our own script averages the atoms' charges, and gives any maximum of the density on a bond between two like atoms of a non-metal or metalloid to those atoms."], "caution": "The crystal's structure or ground state is in some doubt; see the notes after the results.", "values": {"mean_charges_e": {"C": 0.29, "H": 0.18, "O": -1.26, "N": -1.28}, "charges_of_unlike_sites_e": {"C1": 0.66, "C2": 0.55, "C3": 0.49, "C4": 0.56, "C5": 0.59, "C6": 0.51, "C7": 0.65, "C8": -0.02, "C9": 0.0, "C10": 0.56, "C11": -0.05, "C12": -0.01, "C13": -0.02, "C14": -0.04, "C15": -0.04, "H1": 0.08, "H2": 0.07, "H3": 0.08, "H4": 0.11, "H5": 0.11, "H6": 0.6, "H7": 0.6, "H8": 0.09, "H9": 0.09, "H10": 0.08, "H11": 0.08}, "mean_basin_volumes_Å3": {"C": 9.8, "H": 5.4, "O": 20.7, "N": 15.1}}, "structure": {"cell": {"a": 5.786, "b": 8.382, "c": 13.459, "alpha": 75.58, "beta": 83.3, "gamma": 68.39}, "sites": [["C", "2i", 0.0564, 0.3078, 0.2852], ["C", "2i", 0.0525, 0.6891, 0.9754], ["C", "2i", 0.0876, 0.4468, 0.4079], ["C", "2i", 0.0762, 0.135, 0.7508], ["C", "2i", 0.1085, 0.2871, 0.1776], ["C", "2i", 0.0993, 0.6097, 0.5301], ["C", "2i", 0.1012, 0.7721, 0.6444], ["C", "2i", 0.1833, 0.25, 0.9804], ["C", "2i", 0.1881, 0.5531, 0.4394], ["C", "2i", 0.1684, 0.914, 0.6653], ["C", "2i", 0.2884, 0.1728, 0.7109], ["C", "2i", 0.3511, 0.235, 0.1378], ["C", "2i", 0.3884, 0.2122, 0.0379], ["C", "2i", 0.3775, 0.9483, 0.6173], ["C", "2i", 0.439, 0.0793, 0.6411], ["H", "2i", 0.0551, 0.7895, 0.1986], ["H", "2i", 0.207, 0.2369, 0.9016], ["H", "2i", 0.2173, 0.6486, 0.0202], ["H", "2i", 0.3261, 0.5978, 0.3914], ["H", "2i", 0.3351, 0.2727, 0.7336], ["H", "2i", 0.3732, 0.5137, 0.2298], ["H", "2i", 0.3834, 0.5128, 0.8358], ["H", "2i", 0.3969, 0.8929, 0.3934], ["H", "2i", 0.5058, 0.2101, 0.1846], ["H", "2i", 0.426, 0.8328, 0.9956], ["H", "2i", 0.4896, 0.8699, 0.5646], ["O", "2i", 0.478, 0.5774, 0.1908], ["N", "2i", 0.0164, 0.0086, 0.7293], ["N", "2i", 0.0906, 0.673, 0.878], ["N", "2i", 0.154, 0.4068, 0.3139], ["N", "2i", 0.181, 0.7254, 0.557]], "relaxed_in": "r²SCAN+rVV10", "starting_structure": "a measured one from the Crystallography Open Database"}, "ground_state": {"method": "r²SCAN+rVV10", "program": "our DFT code", "energy_above_hull_meV_per_atom": 228, "magnetic_order": "none"}, "notes_on_the_results": {"notes": ["The basins leave out 2% of the cell, where the density is under 0.001 electrons per bohr³.", "The remaining notes are on the crystal's structure and ground state.", "Its volume ends 7% smaller than in the measured structure from which it began. The calculation leaves out thermal and zero-point expansion.", "In our tests on crystals of molecules, so narrow a gap in r²SCAN+rVV10 was typically 25 to 40% narrower than HSE06's, which may itself be too narrow."]}, "run_times": {"this_property": ["Our DFT code, r²SCAN+rVV10 single point with Bader charges (62 atoms, 80 k-points): 45 s on 16 vCPUs (AMD EPYC)."]}}